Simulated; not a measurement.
{"formula": "Rb4Mn3SnCl12", "space_group": "Im-3m", "property": "Bader charges", "method": {"name": "r²SCAN+U+rVV10 (U = 1.7 eV on Mn), with Bader's analysis of the density", "program": "our DFT code", "known_error": "In our tests on over 100 crystals, our DFT code's and VASP's mean charges of an element differed by 0.01 e in the median, and by about 0.3 e at most, in perchlorates, where our DFT code's match a calculation with all the electrons."}, "notes": ["A Bader charge is not an oxidation state: in a salt it's usually smaller, and in an alloy it also counts how the atoms share the space.", "Our own script averages the atoms' charges, and gives any maximum of the density on a bond between two like atoms of a non-metal or metalloid to those atoms.", "The values leave out spin–orbit coupling.", "The remaining notes are on the crystal's structure and ground state.", "In our tests on five chlorides and bromides, the gap in r²SCAN with a U was up to 1.5 eV too narrow.", "With spin–orbit coupling a gap in r²SCAN+U+rVV10 is usually too narrow, so it needn't be nearer the real one than the gap without.", "r²SCAN+U+rVV10 can choose the wrong magnetic order, or give one to a crystal that really has none."], "caution": "The crystal's structure or ground state is in some doubt; see the notes after the results.", "values": {"mean_charges_e": {"Rb": 0.89, "Mn": 1.46, "Sn": 1.37, "Cl": -0.78}, "mean_basin_volumes_Å3": {"Rb": 29.3, "Mn": 11.2, "Sn": 19.5, "Cl": 31.4}}, "structure": {"cell": {"a": 10.307}, "sites": [["Rb", "8c", 0.25, 0.25, 0.25], ["Mn", "6b", 0, 0.5, 0.5], ["Sn", "2a", 0, 0, 0], ["Cl", "12d", 0.25, 0, 0.5], ["Cl", "12e", 0.2634, 0, 0]], "relaxed_in": "r²SCAN+U+rVV10 (U = 1.7 eV on Mn)", "starting_structure": "a calculated one from the Alexandria database"}, "ground_state": {"method": "r²SCAN+U+rVV10", "program": "our DFT code", "energy_above_hull_meV_per_atom": 28, "magnetic_order": "antiferromagnetic"}, "notes_on_the_results": {"notes": ["The remaining notes are on the crystal's structure and ground state.", "The ground state's band edges weren't searched for again with spin–orbit coupling, so its gap with that may be too wide."]}, "run_times": {"this_property": ["Our DFT code, r²SCAN+U+rVV10 single point with Bader charges (40 atoms, 54 k-points, spin-polarised): 60 s on 16 vCPUs (Intel Xeon)."]}}